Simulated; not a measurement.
{"formula": "VIr2Pt", "space_group": "Ama2", "property": "Mössbauer parameters", "of": {"nucleus": "193Ir"}, "method": {"name": "r²SCAN", "program": "dft", "known_error": "These runs use's own PAW data, which differ from the ground state's."}, "notes": ["Spin–orbit coupling is left out, which can move the gradients at and beside Ir and Pt. In our tests it moved some heavy elements' by next to nothing, and Bi's in Bi₂Se₃ by over half.", "Where the asymmetry is near 1, the signs and Vzz's axis say little."], "values": {"sites": {"Ir1": {"isomer_shift_mm_per_s": 0.41, "quadrupole_splitting_mm_per_s": 1.13, "Vzz_1e21_V_per_m2": 7.23, "asymmetry": 0.3, "Vzz_axis": "at 79° to its shortest bond (to V)"}, "Ir2": {"isomer_shift_mm_per_s": 0.58, "quadrupole_splitting_mm_per_s": -1.24, "Vzz_1e21_V_per_m2": -7.16, "asymmetry": 0.87, "Vzz_axis": "along a"}}, "mean_isomer_shift_mm_per_s": 0.5}, "structure": {"cell": {"a": 4.359, "b": 9.467, "c": 5.437}, "sites": [["V", "4b", 0.25, 0.1692, 0], ["Ir", "4b", 0.25, 0.1683, 0.4928], ["Ir", "4b", 0.25, 0.4174, 0.7461], ["Pt", "4b", 0.25, 0.4151, 0.2503]], "relaxed_in": "r²SCAN", "starting_structure": "a calculated one from the Open Quantum Materials Database"}, "ground_state": {"method": "r²SCAN", "program": "dft", "energy_above_hull_meV_per_atom": 44, "magnetic_order": "none"}, "notes_on_the_results": {"notes": ["The parameters are for atoms at rest. Velocities are for the γ ray of 73 keV. The splitting has the sign of eQVzz, for the ground level's tabulated quadrupole moment Q of +751 mb (Stone, IAEA, INDC(NDS)-0833, 2021). A site's number counts its element's sites in the structure's order.", "By Löwdin's projections in the DFT code, Ir1's d orbitals hold 7.92 electrons, and dxy + dx²−y² − (dxz + dyz)/2 − dz² is −0.01, with z along the axis of Vzz; Ir2's d orbitals hold 7.89 electrons, and dxy + dx²−y² − (dxz + dyz)/2 − dz² is +0.03, with z along the axis of Vzz. These counts move charge from anions to cations, so they compare only between sites with like neighbours, and to about 0.03 electron. A positive imbalance makes Vzz more positive, but uneven p orbitals, which aren't counted, often outweigh it.", "The isomer shift is against Ir metal, from the density at the nucleus by a straight line that is fitted to the measured shifts of 7 sites. So few sites make the known error itself unsure, and five of them are complex ions, which we calculated in salts of our own choice."]}, "run_times": {"this_property": ["r²SCAN single point with electric field gradients (8 atoms, 3,510 k-points): 4.5 min on 4 vCPUs (Intel Xeon).", "r²SCAN single point with electric field gradients on a coarser k-mesh as a check (8 atoms, 1,728 k-points): 57 s on 4 vCPUs (Intel Xeon).", "r²SCAN single point (8 atoms, 864 k-points): 67 s on 4 vCPUs (AMD EPYC).", "Together these used 26 vCPU-minutes."]}}